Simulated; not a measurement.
{"formula": "Ca5AuSn4", "space_group": "P4/mmm", "property": "Mössbauer parameters", "of": {"nucleus": "119Sn"}, "method": {"name": "r²SCAN", "program": "dft", "known_error": "In our tests its isomer shifts missed 27 measured ones by 0.12 mm/s on average, and its splittings were typically a quarter off, and too large for tin(II)."}, "notes": ["The parameters are for atoms at rest. Velocities are for the γ ray of 23.87 keV. The splitting has the sign of eQVzz, for the excited level's tabulated quadrupole moment Q of −132 mb (Stone, IAEA, INDC(NDS)-0833, 2021). A site's number counts its element's sites in the structure's order.", "The isomer shift is against CaSnO₃ or SnO₂, from the density at the nucleus by a straight line that is fitted to the measured shifts of 27 sites. How well it ranks similar crystals hasn't been tested.", "Spin–orbit coupling is left out, which can move the gradients at and beside Au and Sn. In our tests it moved some heavy elements' by next to nothing, and Bi's in Bi₂Se₃ by over half."], "values": {"sites": {"Sn1": {"isomer_shift_mm_per_s": 2.22, "quadrupole_splitting_mm_per_s": 1.93, "Vzz_1e21_V_per_m2": -23.3, "asymmetry": 0, "Vzz_axis": "along c"}, "Sn2": {"isomer_shift_mm_per_s": 2.2, "quadrupole_splitting_mm_per_s": 1.88, "Vzz_1e21_V_per_m2": -22.6, "asymmetry": 0, "Vzz_axis": "along c"}}, "mean_isomer_shift_mm_per_s": 2.21}, "structure": {"cell": {"a": 3.535, "c": 21.571}, "sites": [["Ca", "1a", 0, 0, 0], ["Ca", "2g", 0, 0, 0.2087], ["Ca", "2g", 0, 0, 0.4144], ["Au", "1d", 0.5, 0.5, 0.5], ["Sn", "2h", 0.5, 0.5, 0.1044], ["Sn", "2h", 0.5, 0.5, 0.3127]], "relaxed_in": "r²SCAN", "starting_structure": "a calculated one from the Alexandria database"}, "ground_state": {"method": "r²SCAN", "program": "dft", "energy_above_hull_meV_per_atom": 54, "magnetic_order": "none"}, "notes_on_the_results": {"notes": ["By Löwdin's projections, Sn1's valence shell holds 1.51 s and 3.02 p electrons, of which the p orbital along the axis of Vzz holds 1.23 electrons, and the two across it 0.90 each on average; Sn2's valence shell holds 1.51 s and 3.05 p electrons, of which the p orbital along the axis of Vzz holds 1.24 electrons, and the two across it 0.91 each on average. These counts move charge from anions to cations, so they compare only between sites with like neighbours, and to about 0.03 electron. In our tests such counts followed large changes of a gradient, but not always those of about 10%. In a few test crystals an s electron was worth about +3.6 mm/s of shift, and a p electron −0.4."]}, "run_times": {"this_property": ["r²SCAN single point with electric field gradients (10 atoms, 1,734 k-points): 16 s on 16 vCPUs (AMD EPYC).", "r²SCAN single point with electric field gradients (10 atoms, 676 k-points): 23 s on 4 vCPUs (AMD EPYC).", "r²SCAN single point (10 atoms, 392 k-points): 36 s on 4 vCPUs (AMD EPYC).", "Together these used 8.2 vCPU-minutes."]}}